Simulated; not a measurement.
{"formula": "Tl2PaBr6", "space_group": "P2_1/c", "property": "Bader charges", "method": {"name": "r²SCAN+rVV10, with Bader's analysis of the density", "program": "our DFT code", "known_error": "In our tests on over 100 crystals, our DFT code's and VASP's mean charges of an element differed by 0.01 e in the median, and by about 0.3 e at most, in perchlorates, where our DFT code's match a calculation with all the electrons."}, "notes": ["A Bader charge is not an oxidation state: in a salt it's usually smaller, and in an alloy it also counts how the atoms share the space.", "Our own script averages the atoms' charges, and gives any maximum of the density on a bond between two like atoms of a non-metal or metalloid to those atoms.", "The values leave out spin–orbit coupling.", "The remaining notes are on the crystal's structure and ground state.", "Few compounds of Pa have been made, so a missing competing phase is likelier than usual.", "A partly filled 5f shell has several states in r²SCAN, and a calculation can end in one that is up to 0.1 eV per atom above the lowest, with another gap and another ranking of the magnetic orders.", "r²SCAN puts the filled 5f levels of protactinium too high and the empty ones too low, so the real gap may be much wider than r²SCAN's, as it was by 1.5 to 2 eV in our tests of three dioxides.", "With spin–orbit coupling a gap in r²SCAN+rVV10 is usually too narrow, so it needn't be nearer the real one than the gap without.", "r²SCAN+rVV10 can choose the wrong magnetic order, or give one to a crystal that really has none."], "caution": "The crystal's structure or ground state is in some doubt; see the notes after the results.", "values": {"mean_charges_e": {"Tl": 0.71, "Pa": 2.3, "Br": -0.62}, "mean_basin_volumes_Å3": {"Tl": 31.8, "Pa": 20.4, "Br": 38.0}}, "structure": {"cell": {"a": 7.413, "b": 7.971, "c": 12.792, "beta": 124.17}, "sites": [["Tl", "4e", 0.278, 0.0826, 0.7524], ["Pa", "2a", 0, 0, 0], ["Br", "4e", 0.167, 0.0132, 0.2575], ["Br", "4e", 0.2313, 0.7018, 0.0424], ["Br", "4e", 0.3545, 0.1909, 0.0436]], "relaxed_in": "r²SCAN+rVV10", "starting_structure": "a calculated one from the Alexandria database"}, "ground_state": {"method": "r²SCAN+rVV10", "program": "our DFT code", "energy_above_hull_meV_per_atom": 0, "magnetic_order": "ferromagnetic", "kind_of_order_is_decided_in_this_method": false}, "notes_on_the_results": {"notes": ["The remaining notes are on the crystal's structure and ground state.", "The ground state's moments on protactinium are the spins alone, without the orbital moments that spin–orbit coupling brings. The real moments on protactinium, and their order, may be quite different, or they may vanish.", "The magnetic order is undecided, since the lowest states are too close to rank with confidence. The spins lie 7.4 Å or more apart and hardly couple, so they would be paramagnetic at all but the lowest temperatures.", "The gap depends on the order: in r²SCAN+rVV10 and on the same k-points, another state, with opposed spins and no net moment, has a gap that is 0.06 eV wider."]}, "run_times": {"this_property": ["Our DFT code, r²SCAN+rVV10 single point with Bader charges (18 atoms, 72 k-points, spin-polarised): 69 s on 16 vCPUs (AMD EPYC)."]}}